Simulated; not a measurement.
{"formula": "Ba6PtAgAu", "space_group": "P-31c", "property": "electric field gradients and quadrupole couplings", "method": {"name": "r²SCAN", "program": "dft", "known_error": "In our tests on 74 crystals, 83 quadrupole couplings of various elements lay typically 10% from the measured ones, and within 25% four times in five, though small ones can be far off."}, "notes": ["Spin–orbit coupling is left out, which can move the gradients at and beside Pt and Au. In our tests it moved some heavy elements' by next to nothing, and Bi's in Bi₂Se₃ by over half."], "caution": "Some of these results are doubtful; see the notes after them.", "structure": {"cell": {"a": 8.08, "c": 15.239}, "sites": [["Ba", "12i", 0.0125, 0.3489, 0.1318], ["Pt", "2c", "1/3", "2/3", 0.25], ["Ag", "2b", 0, 0, 0], ["Au", "2d", "2/3", "1/3", 0.25]], "relaxed_in": "r²SCAN", "starting_structure": "a calculated one from the Alexandria database"}, "values": {"sites": null}, "ground_state": {"method": "r²SCAN", "program": "dft", "energy_above_hull_meV_per_atom": 17, "magnetic_order": "none"}, "notes_on_the_results": {"notes": ["The gradients are for atoms at rest. Vzz is the tensor's principal value of largest size, in 10²¹ V/m², and η its asymmetry. C_Q is the size of eQVzz/h, for ¹⁹⁷Au, which has spin 3/2 and Q = +547 mb (Stone, IAEA, INDC(NDS)-0833, 2021). None is given as a value, since a gradient at Au didn't settle.", "The gradient at Au didn't settle, since its Vzz of about −0.49 changes by 0.15 on a coarser mesh of k-points.", "Vzz at other sites: Ba +6.30 (with η = 0.94, so of unsure sign), Pt +1.06, Ag +0.19.", "At another element's site that isn't called unsure, a coarser mesh of k-points may change the gradient by up to a quarter, or by 0.04 × 10²¹ V/m² where it is small."]}, "run_times": {"this_property": ["r²SCAN single point with electric field gradients, 2 runs (18 atoms, 800 eV cutoff): 65 s (144 k-points) and 85 s (320 k-points) on 16 vCPUs (AMD EPYC)."]}}